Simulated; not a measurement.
{"formula": "MgPd6In5", "space_group": "Cmmm", "property": "electric field gradients and quadrupole couplings", "method": {"name": "r²SCAN", "program": "dft", "known_error": "In our tests on 74 crystals, 83 quadrupole couplings of various elements lay typically 10% from the measured ones, and within 25% four times in five, though small ones can be far off."}, "notes": ["Spin–orbit coupling is left out, which can move the gradients at and beside In. In our tests it moved some heavy elements' by next to nothing, and Bi's in Bi₂Se₃ by over half."], "caution": "Some of these results are doubtful; see the notes after them.", "structure": {"cell": {"a": 4.598, "b": 13.793, "c": 6.499}, "sites": [["Mg", "2a", 0, 0, 0], ["Pd", "4l", 0, 0.5, 0.2521], ["Pd", "8n", 0, 0.1671, 0.2483], ["In", "2d", 0, 0, 0.5], ["In", "4i", 0, 0.337, 0], ["In", "4j", 0, 0.3336, 0.5]], "relaxed_in": "r²SCAN", "starting_structure": "a calculated one from the Alexandria database"}, "values": {"sites": null}, "ground_state": {"method": "r²SCAN", "program": "dft", "energy_above_hull_meV_per_atom": 1, "magnetic_order": "none"}, "notes_on_the_results": {"notes": ["The gradients are for atoms at rest. Vzz is the tensor's principal value of largest size, in 10²¹ V/m², and η its asymmetry. C_Q is the size of eQVzz/h, for ¹¹⁵In, which has spin 9/2 and Q = +772 mb (Stone, IAEA, INDC(NDS)-0833, 2021). A site's number counts its element's sites in the structure's order. None is given as a value, since a gradient at In didn't settle.", "At In1, Vzz = −3.95 along c and η = 0.22, so ¹¹⁵In has C_Q = 73.7 MHz and its highest NQR line at 12.2 MHz.", "At In2, Vzz = +1.81 along c and η = 0.37, so ¹¹⁵In has C_Q = 33.9 MHz and its highest NQR line at 5.58 MHz. A coarser mesh of k-points changes it by 11%.", "The gradient at In3 didn't settle, since its Vzz of about −0.32 changes by 0.09 on a coarser mesh of k-points.", "By Löwdin's projections, In1's p orbital along the axis of Vzz holds 0.90 electrons, and the two across it 0.71 each on average; In2's p orbital along the axis of Vzz holds 0.72 electrons, and the two across it 0.81 each on average. These counts move charge from anions to cations, so they compare only between sites with like neighbours, and to about 0.03 electron. In our tests an imbalance of under 0.2 electron followed the gradient poorly.", "Vzz at other sites: Mg +0.07 (with η = 0.82, so of unsure sign), Pd1 +0.42, Pd2 +0.30. Vzz at Pd is unsure, since it changes much with the k-points.", "At another element's site that isn't called unsure, a coarser mesh of k-points may change the gradient by up to a quarter, or by 0.04 × 10²¹ V/m² where it is small.", "The remaining notes are on the crystal's structure and ground state.", "The crystal's relaxation began in space group P2/m with 12 atoms in the primitive cell, and ended within 0.03 Å of the higher symmetry of space group Cmmm."]}, "run_times": {"this_property": ["r²SCAN single point with electric field gradients, 2 runs (12 atoms): 18 s (440 k-points) and 27 s (900 k-points) on 16 vCPUs.", "r²SCAN single point (12 atoms, 440 k-points): 22 s on 16 vCPUs (AMD EPYC).", "Together these used 18 vCPU-minutes."]}}